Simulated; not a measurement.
{"formula": "KO2", "space_group": "Immm", "property": "the formation energy and the cohesive energy", "method": {"name": "the RPA on formation and cohesion, starting from the crystal as relaxed in r²SCAN", "program": "VASP 6.6.1", "as_run": ["VASP calculated the energy by the RPA, with exact exchange, on r²SCAN's orbitals, for the structure that r²SCAN relaxed, and moved no atom."], "by_quantity": ["formation energy: RPA"], "in_general": "Exact exchange plus correlation in the random-phase approximation (RPA), on r²SCAN's orbitals, for the relaxed crystal, its elements and most free atoms, without vibrations. It takes metals and magnets. In our tests it missed 41 measured formation enthalpies by 0.05 eV per atom on average, and r²SCAN by 0.07. Twelve light insulators' cohesive energies were 0.1 to 0.4 eV per atom below the measurements in Goldzak et al. (2022). VASP gives the exchange and correlation energies. In a second check, our DFT code repeats them for the crystal and most elements, but no free atom. Our own scripts combine and extrapolate runs with several cutoffs, k-meshes, boxes and frozen cores.", "caveats": ["In our tests on six magnetic compounds with O, S or F and no f element, VASP's RPA missed the measured formation enthalpies by 0.05 eV per atom on average (r²SCAN by 0.08), and bound NiO 0.12 too weakly.", "The error is judged from the changes with the k-mesh and from tests against a second program. It leaves out the RPA's own error.", "The ground state's runs didn't search the filling of the open d or f shell, so a state of lower energy, perhaps with a gap, may have been missed.", "The RPA's orbitals, r²SCAN's and not PBEsol's, were chosen here partly because they matched measured energies and volumes slightly better, in tests that may have included this crystal."]}, "notes": ["VASP calculated the energy by the RPA, with exact exchange, on r²SCAN's orbitals, for the structure that r²SCAN relaxed, and moved no atom.", "In our tests on six magnetic compounds with O, S or F and no f element, VASP's RPA missed the measured formation enthalpies by 0.05 eV per atom on average (r²SCAN by 0.08), and bound NiO 0.12 too weakly. Our DFT code's RPA bound NiO and MnO 0.03 and 0.09 more weakly than VASP's did, so a formation energy's error allows 0.03 eV for each μB.", "The error is judged from the changes with the k-mesh and from tests against a second program. It leaves out the RPA's own error. The calculations went as far as 64 k-points for KO₂."], "structure": {"cell": {"a": 3.688, "b": 4.07, "c": 6.714}, "sites": [["K", "2a", 0, 0, 0], ["O", "4i", 0, 0, 0.4007]], "relaxed_in": "r²SCAN", "starting_structure": "a measured one from the Crystallography Open Database"}, "values": {"formation_energy_by_the_RPA_in_eV_per_atom": -0.95, "cohesive_energy_by_the_RPA_in_eV_per_atom": null}, "notes_on_the_results": {"notes": ["Formation energy by the RPA: −0.95 ± 0.04 eV per atom, from bcc K (space group Im-3m) and O₂ molecules, whose energies were found beforehand. Solid K is as r²SCAN+rVV10 relaxed it.", "r²SCAN itself gives a formation energy of −0.946 eV per atom.", "There is no cohesive energy by the RPA, since this set-up has no energy for a free atom of K. r²SCAN itself gives a cohesive energy of 3.12 eV per atom.", "KO₂ was run with spin, in the magnetic order that it was relaxed in, and r²SCAN's orbitals give it up to 0.4 μB on an atom."], "on_the_method": {"uncertainty_of_the_calculation": {"formation energy": "0.04 eV per atom"}}}, "run_times": {"this_calculation": ["Choice of k-meshes: 2 s on 4 vCPUs (AMD EPYC).", "VASP, r²SCAN ground state, 2 runs (6 atoms, spin-polarised): 29 s (12 k-points) and 53 min (3,888 k-points) on 16 vCPUs (AMD EPYC).", "VASP, RPA@r²SCAN total energy with its ground state (6 atoms, 12 k-points, 540 eV cutoff, all bands, 360 eV response cutoff, spin-polarised): 26 min on 32 vCPUs (AMD EPYC).", "VASP, RPA@r²SCAN total energy at reduced cutoffs with its ground state (6 atoms, 12 k-points, 400 eV cutoff, bands to 213 eV, 145 eV response cutoff, spin-polarised): 1.7 min on 16 vCPUs (AMD EPYC).", "VASP, RPA@r²SCAN total energy at reduced cutoffs with its ground state, 2 runs (6 atoms, 400 eV cutoff, bands to 213 eV, 145 eV response cutoff, spin-polarised): 5.6 min (32 k-points) and 17 min (4×4×4 k-mesh) on 32 vCPUs (AMD EPYC).", "Together these used 41 vCPU-hours."]}}